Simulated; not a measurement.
{"formula": "Ba2InNbO6", "space_group": "P4/mmm", "property": "orbital make-up of the electronic states", "method": {"name": "r²SCAN, with Löwdin's projections of the states", "program": "our DFT code", "known_error": "In our tests on 61 crystals, our DFT code and VASP agreed within 0.05 eV on a centre and 1 point on a share nine times in ten, but another choice of orbitals often changes a share by 10 to 60% of itself, and typically moves a centre by 0.1 eV, or by 0.3 for an early metal's d and 0.7 for a metal's p."}, "notes": ["Our DFT code projects the states on free atoms' orbitals, made orthogonal by Löwdin's method, and our own script averages over energy, so counts and shares are approximate.", "A shell's centre is the mean energy of the middle 80% of its filled states, over all its element's atoms, and its marks are the means around their 10% and 90% points. Its count includes its share of the bonds, so a formally empty shell has one too.", "What a shell has below the lowest energy that is counted, as in the 2s bands of N, O and F, is left out, so its count can be short.", "Energies are from the valence-band top, and states are counted down to −12 eV, or −17 for Ba 5p and In 5s. A shell may have gaps between its marks, so its centre is a mean and needn't be a level. Weight in a distant band can pull a mark far out, and the centre too.", "The shares of the highest filled and the lowest empty state are means over any states that are degenerate with them. Those within 0.3 eV can differ, since a flatter band nearby can outweigh that state.", "The rest of the states lies in shells that aren't named, such as most elements' outer s, or in no orbital, as between the atoms. Most metals' empty p shells aren't projected on, so their neighbours' counts and shares take in part of that weight.", "The empty d shell of Ba is projected on for the shares, and not for the counts.", "The d shell of Ba is wide enough to take in part of the neighbours' states, so its weight in the filled states can be too high.", "These states are calculated without spin–orbit coupling, which would split Ba 5p and In 5p.", "The remaining notes are on the crystal's structure and ground state.", "The gap of an oxide of Zn, Cd, In or tetravalent Sn in r²SCAN is often half the real one."], "values": {"filled_shells": {"Ba 5p": {"electrons_per_atom": 5.9, "centre_eV": -11.61, "lower_mark_eV": -11.9, "upper_mark_eV": -10.7}, "In 5s": {"electrons_per_atom": 0.5, "centre_eV": -5.9, "lower_mark_eV": -7.6, "upper_mark_eV": -3.6}, "In 5p": {"electrons_per_atom": 0.7, "centre_eV": -3.95, "lower_mark_eV": -7.6, "upper_mark_eV": -2.0}, "Nb 4d": {"electrons_per_atom": 2.6, "centre_eV": -4.81, "lower_mark_eV": -6.2, "upper_mark_eV": -3.5}, "O 2p": {"electrons_per_atom": 5.1, "centre_eV": -2.95, "lower_mark_eV": -5.4, "upper_mark_eV": -1.5}}, "shares_within_0.3_eV_of_the_valence_band_top_percent": {"O 2p": 90, "In 5p": 1, "the rest": 9}, "shares_within_0.3_eV_of_the_conduction_band_bottom_percent": {"Nb 4d": 94, "O 2p": 4, "Ba 5d": 2, "the rest": 1}, "shares_of_the_highest_filled_state_percent": {"O 2p": 91, "the rest": 9}, "shares_of_the_lowest_empty_state_percent": {"Nb 4d": 98, "Ba 5d": 2}}, "structure": {"cell": {"a": 4.141, "c": 8.43}, "sites": [["Ba", "2g", 0, 0, 0.2321], ["In", "1c", 0.5, 0.5, 0], ["Nb", "1d", 0.5, 0.5, 0.5], ["O", "2e", 0, 0.5, 0.5], ["O", "2f", 0, 0.5, 0], ["O", "2h", 0.5, 0.5, 0.2712]], "relaxed_in": "r²SCAN", "starting_structure": "a calculated one from the Alexandria database"}, "ground_state": {"method": "r²SCAN", "program": "our DFT code", "energy_above_hull_meV_per_atom": 64, "magnetic_order": "none"}, "notes_on_the_results": {"notes": ["The highest energy at which Ba 5p holds most of the states is −11.35 eV, and the next band begins 3.95 eV above that.", "The remaining notes are on the crystal's structure and ground state.", "The crystal lies 64 meV per atom above another structure of this formula, one from the Materials Project in space group Fm-3m."]}, "run_times": {"this_property": ["Our DFT code, r²SCAN single point with density of states, 2 runs (10 atoms, 196 k-points, 1,372-point k-mesh for the density of states): 12 s each on 16 vCPUs (AMD EPYC).", "Of these, the runs added for the analysis of the shells (methods run: r²SCAN) used 3.2 vCPU-minutes.", "Of these, the runs added for the analysis of the band edges (methods run: r²SCAN) used 3.2 vCPU-minutes.", "A calculation may also rest on runs that weren't added for it."]}}